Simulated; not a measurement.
{"formula": "CuMg14FeO16", "space_group": "Pmmm", "property": "relaxed structure and formation energy", "method": {"name": "r²SCAN+U (U = 2.5 eV on Fe)", "program": "dft", "known_error": "On oxides and halides with a U in our tests, it missed measured formation enthalpies by 0.03 eV per atom and volumes by 1% on average. Its competing phases and elements may have used any of our builds. Put on one zero, their energies agreed within 0.13 meV per atom in nine of ten, but about one magnetic run in fifty ended in another state."}, "notes": ["A learned potential took the relaxation's first steps, and DFT finished it. No distortion of lower symmetry was looked for, except any that an order of spins or orbitals brings, so the crystal may be unstable against one.", "The hull is built from a list of measured and predicted phases of these elements, in the same method. Most of those were relaxed by a learned potential and then loosely by DFT, which in a few left the potential's cell as it was.", "The energies of the metals with a U, and of O₂, F₂ and Cl₂, each have a shift that is fitted to measured formation enthalpies.", "The states at the Fermi level are averaged over about 0.1 eV.", "A label such as Mg1 counts that element's sites, in the structure's order.", "The formation energy is relative to fcc Cu, hcp Mg, Fe's fitted energy and O₂'s fitted energy.", "r²SCAN binds monovalent Cu in oxides too weakly against divalent Cu and the metal, by about 0.1 eV for each Cu atom in our test against measurement. So it makes Cu₂O unstable against CuO and Cu, though the real one is stable.", "r²SCAN+U can choose the wrong magnetic order, or give one to a crystal that really has none."], "caution": "Some of these results are doubtful; see the notes after them.", "structure": {"cell": {"a": 4.201, "b": 8.446, "c": 8.447}, "sites": [["Cu", "1a", 0, 0, 0], ["Mg", "1e", 0, 0.5, 0], ["Mg", "1g", 0, 0.5, 0.5], ["Mg", "2o", 0.5, 0.2488, 0], ["Mg", "2p", 0.5, 0.2511, 0.5], ["Mg", "2s", 0.5, 0, 0.2473], ["Mg", "2t", 0.5, 0.5, 0.2494], ["Mg", "4u", 0, 0.2503, 0.2485], ["Fe", "1c", 0, 0, 0.5], ["O", "1b", 0.5, 0, 0], ["O", "1d", 0.5, 0, 0.5], ["O", "1f", 0.5, 0.5, 0], ["O", "1h", 0.5, 0.5, 0.5], ["O", "2m", 0, 0.2543, 0], ["O", "2n", 0, 0.2553, 0.5], ["O", "2q", 0, 0, 0.2611], ["O", "2r", 0, 0.5, 0.2498], ["O", "4v", 0.5, 0.2487, 0.2499]], "relaxed_in": "r²SCAN+U (U = 2.5 eV on Fe)", "before_relaxation": {"source": "a calculated one from the Materials Project", "space_group": "Pmmm", "cell": {"a": 4.24, "b": 8.539, "c": 8.567}, "sites": [["Cu", "1a", 0, 0, 0], ["Mg", "1e", 0, 0.5, 0], ["Mg", "1g", 0, 0.5, 0.5], ["Mg", "2o", 0.5, 0.2488, 0], ["Mg", "2p", 0.5, 0.2507, 0.5], ["Mg", "2s", 0.5, 0, 0.2474], ["Mg", "2t", 0.5, 0.5, 0.2495], ["Mg", "4u", 0, 0.2501, 0.2483], ["Fe", "1c", 0, 0, 0.5], ["O", "1b", 0.5, 0, 0], ["O", "1d", 0.5, 0, 0.5], ["O", "1f", 0.5, 0.5, 0], ["O", "1h", 0.5, 0.5, 0.5], ["O", "2m", 0, 0.2547, 0], ["O", "2n", 0, 0.2548, 0.5], ["O", "2q", 0, 0, 0.2607], ["O", "2r", 0, 0.5, 0.25], ["O", "4v", 0.5, 0.2488, 0.2497]]}}, "values": {"formation_energy_eV_per_atom": -2.793, "energy_above_hull_meV_per_atom": 35, "band_gap_eV": 0.0, "states_at_fermi_level_per_eV_per_atom": 0.1, "unenhanced_sommerfeld_coefficient_mJ_per_K2_per_mol_of_atoms": 0.24, "density_g_per_cm3": 3.97, "volume_Å3_per_atom": 9.37, "magnetic_order": "ferrimagnetic", "kind_of_order_is_decided_in_this_method": false, "net_moment_μB_per_formula_unit": 3.62, "dimensions_of_bonding": 3, "is_polar": false, "nearest_neighbours_Å": {"Fe–O": 2.02, "Mg–O": 2.07, "Cu–O": 2.1}, "neighbours": {"Cu": "6 O (2 at 2.10, 2 at 2.15 and 2 at 2.21 Å) [CuO₆ octahedron]", "Mg1, Mg2, Mg3, Mg4, Mg5, Mg6 and Mg7": "6 O at 2.07 to 2.13 Å [MgO₆ octahedron, angles 87 to 94°]", "Fe": "6 O (2 at 2.02, 2 at 2.10 and 2 at 2.16 Å) [FeO₆ octahedron]", "O1": "4 Mg (2 at 2.09 and 2 at 2.10 Å) and 2 Cu at 2.10 Å", "O2": "2 Fe at 2.10 Å and 4 Mg (2 at 2.12 and 2 at 2.13 Å)", "O3, O4, O8 and O9": "6 Mg at 2.10 to 2.12 Å", "O5": "5 Mg (1 at 2.08 and 4 at 2.10 Å) and 1 Cu at 2.15 Å", "O6": "5 Mg (1 at 2.07, 2 at 2.10 and 2 at 2.12 Å) and 1 Fe at 2.16 Å", "O7": "1 Fe at 2.02 Å, 4 Mg (2 at 2.10 and 2 at 2.12 Å) and 1 Cu at 2.21 Å"}, "shortest_distances_of_other_pairs_Å": {"Cu–Mg": 2.96, "Mg–Mg": 2.96, "Mg–Fe": 2.98}, "lowest_mixture_of_other_formulas": [{"formula": "MgO", "space_group": "Fm-3m", "share_of_atoms": 0.844, "formation_energy_eV_per_atom": -3.047, "structure_is_from": "the Materials Project"}, {"formula": "MgFe2O4", "space_group": "P4_122", "share_of_atoms": 0.109, "formation_energy_eV_per_atom": -2.111, "structure_is_from": "the Materials Project"}, {"formula": "CuO", "space_group": "C2/c", "share_of_atoms": 0.031, "formation_energy_eV_per_atom": -0.845, "structure_is_from": "the Materials Project"}, {"formula": "Cu", "share_of_atoms": 0.016}], "energy_above_that_mixture_meV_per_atom": 35}, "notes_on_the_results": {"notes": ["Through its 6 O, Cu shares edges with 12 Mg, and corners with 2 Cu (Cu–O–Cu 180°), 2 Mg and 2 Fe. Through its 6 O, each Mg shares edges with 0 to 2 Cu, 8 to 12 Mg and 0 to 2 Fe, and corners with 0 to 2 Cu, 4 to 6 Mg (Mg–O–Mg 174 to 180°) and 0 to 2 Fe. Through its 6 O, Fe shares edges with 12 Mg, and corners with 2 Cu, 2 Mg and 2 Fe (Fe–O–Fe 180°).", "Another structure of this formula, one from the Materials Project in space group P4/mmm, lies 4 meV per atom above the crystal, which counts as a tie, and has nearly the same volume.", "The magnetic order is undecided, since the lowest states are too close to rank with confidence.", "Occupations of the d shells' natural orbitals, out of 1 for each spin, with U = 2.5 eV on Fe: Fe, majority 1.00 × 4, 0.98 and minority 0.72, 0.20, 0.12, 0.06 × 2.", "The electrons with a U may settle in several states, and this is the lowest that a search found in this cell.", "Its Fermi level lies about 0.8 eV below a gap of about 1.4 eV, with 1 hole between them for every 32 atoms.", "The crystal comes out as a metal with its U, which suits insulators: a U favours moments, and an order of charges or orbitals that would open a gap can be missed."]}, "run_times": {"relaxation_and_ground_state": ["The learned potential PET-OMat, first guess at the structure, which DFT may not use (32 atoms): 18 s on 4 vCPUs (AMD EPYC).", "r²SCAN+U single point, 6 runs (32 atoms): from 21 s (24 k-points, spin-polarised, light settings) to 41 s (32 k-points, spin-polarised) on 4 vCPUs (AMD EPYC), summing to 3.0 min.", "r²SCAN+U single point, 24 runs (spin-polarised): from 14 s (32 atoms, 90 k-points, light settings) to 6.4 min (64 atoms, 360 k-points) on 16 vCPUs, summing to 24 min.", "r²SCAN+U search for the lowest filling of the orbitals, 2 runs (32 atoms, 8 k-points, spin-polarised, light settings): 31 s to 11 min each on 4 vCPUs (AMD EPYC).", "r²SCAN+U relaxation, 2 runs (spin-polarised, 7 steps): 58 s (32 atoms, 160 k-points) and 3.3 min (64 atoms, 80 k-points) on 16 vCPUs (AMD EPYC).", "r²SCAN+U single point with band energies, 2 runs (32 atoms, 720 k-points, spin-polarised): 68 s (bands at 26 k-points) and 1.9 min (bands at 158 k-points) on 16 vCPUs (AMD EPYC).", "Together these used 9.4 vCPU-hours."]}}